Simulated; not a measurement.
{"formula": "NaCu4F8", "space_group": "C2/m", "property": "Bader charges", "method": {"name": "r²SCAN+U (U = 3 eV on Cu), with Bader's analysis of the density", "program": "our DFT code", "known_error": "In our tests on over 100 crystals, our DFT code's and VASP's mean charges of an element differed by 0.01 e in the median, and by about 0.3 e at most, in perchlorates, where our DFT code's match a calculation with all the electrons."}, "notes": ["A Bader charge is not an oxidation state: in a salt it's usually smaller, and in an alloy it also counts how the atoms share the space.", "Our own script averages the atoms' charges, and gives any maximum of the density on a bond between two like atoms of a non-metal or metalloid to those atoms.", "Electrons between the atoms, as in an electride, count as an atom's unless the density has a maximum there.", "The remaining notes are on the crystal's structure and ground state.", "r²SCAN+U can choose the wrong magnetic order, or give one to a crystal that really has none."], "caution": "The crystal's structure or ground state is in some doubt; see the notes after the results.", "structure": {"cell": {"a": 10.816, "b": 5.92, "c": 7.396, "beta": 129.77}, "sites": [["Na", "2a", 0, 0, 0], ["Cu", "4h", 0, 0.2483, 0.5], ["Cu", "4i", 0.2737, 0, 0.0084], ["F", "4i", 0.0082, 0, 0.3309], ["F", "4i", 0.4818, 0, 0.654], ["F", "8j", 0.2193, 0.2349, 0.1437]], "relaxed_in": "r²SCAN+U (U = 3 eV on Cu)", "starting_structure": "a calculated one from the Alexandria database"}, "values": {"mean_charges_e": {"Na": 0.92, "Cu": 1.26, "F": -0.75}, "mean_basin_volumes_Å3": {"Na": 8.9, "Cu": 10.2, "F": 15.0}}, "ground_state": {"method": "r²SCAN+U", "program": "our DFT code", "energy_above_hull_meV_per_atom": 108, "magnetic_order": "ferromagnetic", "kind_of_order_is_decided_in_this_method": false}, "notes_on_the_results": {"notes": ["The basins leave out 7% of the cell, where the density is under 0.001 electrons per bohr³.", "The remaining notes are on the crystal's structure and ground state.", "The lowest calculated mixture of competing phases rests on the fitted energy of Cu, with which that metal's compounds are usually off by 0.1 eV for each of its atoms, and seldom by over 0.3. Alloys and other metal-rich compounds of Cu are left out in r²SCAN+U, and one of them might lower the mixture.", "The magnetic order is undecided, since the lowest states are too close to rank with confidence.", "The ground state's Fermi level lies less than 0.1 eV above a gap of about 2.2 eV, with 1 electron between them for every 13 atoms.", "The crystal comes out as a metal with its U, which suits insulators: a U favours moments, and an order of charges or orbitals that would open a gap can be missed."]}, "run_times": {"this_property": ["Our DFT code, r²SCAN+U single point with Bader charges (13 atoms, 576 k-points, spin-polarised): 58 s on 16 vCPUs (Intel Xeon)."]}}